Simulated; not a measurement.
{"formula": "SrCaF4", "space_group": "R-3m", "property": "point defect", "of": {"defect": "interstitial Sr"}, "method": {"name": "r²SCAN supercell at one k-point, searched from several starting structures in PBEsol, relaxed in VASP, given its energies by single points in our DFT code, corrected for its size, and set against HSE06's band edges", "program": "VASP 6.6.1 for the supercells' structures, with our DFT code for their energies, our DFT code for the band edges and the permittivity, and pydefect 0.10.1 for the correction", "known_error": "This sort of defect wasn't checked systematically, but donors' levels deeper than 0.1 eV were 0.4 eV from measured ones on average, and anion vacancies' 0.6 eV; formation energies were 0.5 eV off for Schottky and Frenkel pairs, nearly all in halides, and a like calculation of neutral oxygen vacancies was 0.8 eV off. All those tests but the oxygen vacancies' had VASP's energies for the supercells, and not our DFT code's. The cells weren't relaxed again in our DFT code, which would usually change the energies only slightly."}, "notes": ["Charges from +2 to 0 were calculated, in a supercell of 66 atoms whose images lie 10.5 Å apart. There, at one mean-value k-point, away from Γ, VASP relaxed 15 defect structures with PBEsol, and then, with r²SCAN, the best at each charge that the defect held. A relaxation stops, often at its first step in the second functional, once it is predicted to gain under 4 meV more in the first or 8 meV in the second, and that gain is counted. One that runs out of steps may have up to 50 meV left. The size correction (after Kumagai and Oba) uses a static permittivity of 6.8 to 7.6 by axis.", "The remaining notes are on the crystal's structure and ground state.", "The gap of a halide in r²SCAN is typically 25 to 35% too narrow, by our tests."], "caution": "Some of these results are doubtful; see the notes after them.", "structure": {"cell": {"a": 3.979, "c": 19.408}, "sites": [["Sr", "3a", 0, 0, 0], ["Ca", "3b", 0, 0, 0.5], ["F", "6c", 0, 0, 0.1292], ["F", "6c", 0, 0, 0.3794]], "relaxed_in": "r²SCAN", "starting_structure": "a calculated one from the Alexandria database"}, "values": {"host_band_gap_eV": 9.04, "stable_charges": [2, 1, 0], "further_charges_may_be_stable": true, "transition_levels": [{"charges": "+2/+1", "above_valence_band_eV": 8.06, "below_conduction_band_eV": 0.98}, {"charges": "+1/0", "above_valence_band_eV": 8.23, "below_conduction_band_eV": 0.81}], "formation_energy_with_fermi_level_at_valence_band_top_eV": {"+2": -11.24, "+1": -3.19, "0": 5.04}, "formation_energy_with_fermi_level_in_mid_gap_eV": -2.21, "growth_for_these_energies": {"favours_the_defect": "most", "chemical_potentials_from_elements_at_0_K_eV": {"Sr": 0.0}, "in_equilibrium_with": ["the phases into which the crystal would decompose, in its place", "elemental Sr"]}, "opposite_growth": {"chemical_potentials_from_elements_at_0_K_eV": {"Sr": -10.54}, "in_equilibrium_with": ["the phases into which the crystal would decompose, in its place", "F₂ gas at 1000 K and 1 bar", "solid SrF₂ from the Materials Project"], "adds_to_formation_energy_eV": 10.54}, "unpaired_electrons": {"+2": 0, "+1": 1, "0": 0}}, "ground_state": {"method": "r²SCAN", "program": "our DFT code", "energy_above_hull_meV_per_atom": 15, "magnetic_order": "none"}, "notes_on_the_results": {"notes": ["Aligned by the mean electrostatic potential, HSE06's valence-band top lies 1.04 eV below r²SCAN's, and its conduction-band bottom 0.37 eV above r²SCAN's, whose gap is 7.62 eV with the supercell's settings. Unless it is said below, a deep level stays put while those edges move, so its depth changes by that edge's shift.", "The formation energies and levels are from single points in our DFT code with r²SCAN, at the same k-point, on the structures that VASP relaxed: the perfect cell's and the defect's at charges of +2, +1 and 0. The elements' energies are our DFT code's too, as the chemical potentials are. The structures, the spins, the orbitals that decide which states count and the relaxation that follows a capture are VASP's. So are r²SCAN's own gap and band edges above.", "At a charge of +2, it has 8 F at 2.37 to 2.63 Å, and one Ca atom has moved 2.8 Å away from it. At a charge of +1, with one unpaired electron and 43% of the atoms' spin on one Ca, it has 8 F at 2.39 to 2.65 Å, and one Ca atom has moved 2.8 Å away from it. At a charge of 0, it has 8 F at 2.43 to 2.53 Å, and one Ca atom has moved 4.3 Å away from it.", "These energies put the crystal 15 meV per atom above its competing phases of other formulas, which is within the functional's error, so it is taken as level with them, which narrows the chemical potentials' range or fixes them.", "At a charge of +1 the defect can capture a hole from the valence-band top, which frees 8.06 eV. Its luminescence isn't settled, since the defect has no clear centre, which the size correction needs for a change of charge with the atoms held, so these numbers are only for information. The atoms then move, and give 0.62 eV to phonons, so the emission peaks at 7.43 eV. Of that relaxation, 0.32 eV is the correction for the cell's size, mostly for the ions' polarisation beyond it. The motion and its forces are only those within the cell. By the forces that set off that motion, the phonons' mean energy is 45 meV. That makes the band 0.39 eV wide at half its height in the cold, and 0.47 eV at 300 K. The classical barrier to capture and the Huang–Rhys factor are too sensitive to the small forces that were left on the initial structure to be given. Any error in HSE06's gap passes into these energies. Stiff modes rule the phonons' mean energy, so a Huang–Rhys factor made from it would be a lower bound. The hole is taken from its band's edge, though by this method it first traps itself in this crystal, by 2.08 eV, which would lower the zero-phonon line by as much. In our tests in GaN, this method's emission peaks were 0.15 to 0.9 eV too low.", "No run was made at a negative charge, since the search stops where PBEsol shows no level of the defect's own for more electrons, so such a state isn't ruled out. At charges of +2 and 0, five of the structures began with this Sr exchanged with a nearby Ca. Low-lying results were relaxed at neighbouring charges too. The promising ones were relaxed with r²SCAN too, and were to count only where they lay over 0.05 eV below the best other structure. In VASP's runs with r²SCAN, those led to a lower structure than the rest of the search did, by 0.64 eV at +2, 0.54 eV at +1 and 0.67 eV at 0. At +2, +1 and 0 this Sr has taken the place of one Ca, and lies 0.05 to 0.26 Å from that site. So the defect is there really Sr on Ca's site, with an interstitial Ca 3.05 to 4.21 Å away. At +2 that Ca has 8 F at 2.24 to 2.40 Å. No barrier between the forms was calculated, so a higher one may persist, with other levels. Once this Sr has the site of one Ca, and that atom lies about 4.4 Å away or more, the two are taken as separate defects, and aren't counted here. In PBEsol such a pair lies below the structure that is counted, by about 0.2 eV at +2, with the Ca 4.8 Å away, and 0.2 eV at +1, with the Ca 4.8 Å away. So there, and perhaps at other charges, the defect is only metastable. Once it has parted, its energies, levels and stable charges would be those two defects', and not these.", "Where this defect's charge is +2 or +1, an atom has left its site, or a carrier lies some way off, so the defect has no clear centre. The size correction's point charge is then put at whichever of several places, among the defect's parts, makes the correction largest. One point charge describes so extended a defect only roughly, so those energies and their levels are less sure.", "F₂ is taken as no richer than at 1000 K and 1 bar, and all else is at 0 K. With the Fermi level less than 5.62 eV above the valence-band top its energy is below zero, so it would form until it had pushed the Fermi level back.", "The size correction reaches 1.6 eV, so the energy at a charge of +2 is less sure. The charge +1 is stable by only 0.08 eV, which is within this method's error, so it may not be stable at all. Only its likeliest places were calculated, so a lower one may have been missed. Only the nearest neighbours are listed, so longer bonds may be left out. HSE06 often makes so wide a gap too narrow, by a few tenths of an eV or, in the widest, by over 2 eV, so levels may lie further from one edge or both than is given, and one just inside the true gap may be missed. The edges' error also passes into the formation energies of charged states, and of those with a shallow or localised carrier.", "Another form of this crystal is 1 meV per atom lower, so this one may be unstable to a distortion that this supercell can't hold."]}, "run_times": {"this_property": ["Our DFT code, r²SCAN single point (6 atoms, 108 k-points): 5 s on 4 vCPUs (Intel Xeon).", "Our DFT code, HSE06 single point with band energies (6 atoms, 64 k-points, bands at 1 k-point): 9 s on 16 vCPUs (AMD EPYC).", "Our DFT code, r²SCAN single point with band energies (6 atoms, 256 k-points, bands at 4 k-points): 8 s on 4 vCPUs (Intel Xeon).", "Our DFT code, r²SCAN DFPT Γ-point phonons, permittivity and Born charges with their ground state (6 atoms, 108 k-points, further k-points of its own for the field's response): 30 s on 4 vCPUs (Intel Xeon).", "pydefect, finite-size charge corrections, 15 runs: 2 to 4 s each on 4 vCPUs (AMD EPYC), summing to 44 s.", "Our DFT code, r²SCAN single point, 4 runs (1 k-point): from 10 s (66 atoms) to 42 s (67 atoms, spin-polarised, charged cell) on 4 vCPUs (Intel Xeon), summing to 84 s.", "Its runs, timed or not, include those on the perfect crystal, and any on an element, but not those behind its hull of competing phases."]}}